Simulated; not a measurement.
{"material": "amorphous SiO₂/largely crystalline HfO₂ with an oxide layer of 50% Ga and 50% In, at 10.9×10¹⁴ cations/cm²", "family": "thinner and thicker dipole layers between amorphous silica and largely crystalline hafnia", "design": {"dopant": "In", "codopant": "Ga", "share": 50, "cations": 12}, "added_cations_1e14_per_cm2": {"Ga": 5.44, "In": 5.44}, "method": "Learned potentials made this structure. NEP89 quenched the two films, and PET-MAD relaxed them, and then, with every mass set to 25 u, melted the middle of the stack at 5000 K, held it at 3200 K for 4.5 ps, cooled it to 1400 K in 9 ps and then to 100 K, and relaxed it. r²SCAN at 500 eV (PAW, Γ point, dipole correction) then relaxed it for up to 12 steps, towards 0.12 eV/Å. Atoms tagged 0 stayed where the potentials put them, and those tagged 2 moved as one body. The undoped stacks' and crystalline oxides' values were calculated beforehand in the DFT code, with the same PAW files. A threshold shift is the vacuum step of a blank, which is the same stack with a layer of HfO₂, less this stack's. The blank's layer has as many cations as this one. What HSE06 adds to the blank is taken from a blank with eight. No cell was tested for whether bonds still join the silica to the hafnia.", "check_against_measurements": "At this dose the method failed its check. With La, Al and Y, mean shifts from the blank were 0.37 V off, where predicting no shift gives 0.29, though the three came out in the measured order. From the stack with no layer, which wasn't the check's zero, they were 0.20 V off. The measured values were interpolated or scaled from other doses, and the other elements and quantities are unchecked at this one. No measured shift was compared for Ga. No measured shift was compared for In.", "limits": "There is no silicon channel, gate metal or fixed charge, and the layer was put at the interface by hand. The potentials have no explicit long-range electrostatics. PET-MAD's energies favour large dipoles more than r²SCAN's do, so it probably exaggerates differences between layers. The slab's free faces can set its gap. The melt's height is fixed by an assumed volume for each oxide, which the added thickness mostly repeats.", "note": "This is one small glass. Its step scatters from glass to glass by 0.6 to 1.2 V, depending on the layer, so only the mean of many is a prediction. A state's shares are as the DFT code divides it among the atoms, and another division would give other shares.", "zero_of_the_shifts": "The blank only adds HfO₂ to HfO₂, which should shift nothing, yet its vacuum step lies 0.41 ± 0.05 V from that of the stack with no layer, for an unknown cause. So the zero of these shifts is unsure by about that much, and those from the blank were mostly more negative than the measured ones. This layer's mean shift is negative from the blank and positive from the stack with no layer, so the calculation doesn't show which way it moves a threshold.", "threshold_shift_of_all_cells_V": {"mean": -0.045, "standard_error": 0.074, "cells": 126, "mean_from_the_stack_with_no_layer": 0.359}, "r2SCAN": {"vacuum_step_hafnia_less_silica_eV": -2.111, "slab_gap_eV": 2.983, "highest_filled_state_shares": {"Si": 0.04, "O": 0.95, "Hf": 0.0, "Ga": 0.0, "In": 0.01}, "lowest_empty_state_shares": {"Si": 0.04, "O": 0.56, "Hf": 0.08, "Ga": 0.08, "In": 0.24}, "threshold_shift_V": 0.658, "largest_force_left_eV_per_angstrom": 0.543, "dopants": {"Ga": {"effective_coordination_number": 4.33, "oxygen_bond_angstrom": 1.887, "share_of_its_oxygens_on_Si": 0.54, "share_of_its_oxygens_on_Hf": 0.5}, "In": {"effective_coordination_number": 5.14, "oxygen_bond_angstrom": 2.14, "share_of_its_oxygens_on_Si": 0.5, "share_of_its_oxygens_on_Hf": 0.54}}, "Si_O_Si_bridges": 36, "oxygens_on_one_Si": 24, "O_O_bonds": 0}, "structure_from_the_learned_potentials": {"cell_angstrom": [10.5, 10.5, 30.0], "elements": "Si O O O O Si O Si O O O O O O O O Si O O O O Si Si O Si Si Si Si O O O O O O O O O Si O O O Si Si O O O Si O Si Si Si Si O O Si O O O O O O O Si Si O O Si Si O Si O O O O O O O Hf O O O O O O Hf Hf Hf Hf Hf Hf Hf O O Hf Hf Hf Hf Hf Hf Hf Hf Hf Hf O O O O O Hf O O O Hf O O Hf O O O O O O O O O O O O O Hf O O Hf O O O O O Hf O O O O O O O Ga O O Ga O O In In Ga O O O O Ga O O O O O In Ga O Ga O In In In O", "tags": "000001100110010111111111100010001000000110111110011101001001010011111110221112121112121112222121111112212212211121221112221222122211222211122112111111111111111111111111111111", "positions_angstrom": [[9.438, 1.567, 7.407], [3.667, 6.087, 7.566], [10.252, 8.343, 5.786], [7.912, 2.169, 7.559], [0.241, 3.894, 8.688], [6.859, 0.638, 15.226], [10.288, 7.597, 10.961], [0.986, 3.529, 7.314], [6.335, 0.138, 7.321], [6.582, 5.42, 11.391], [6.129, 10.489, 11.787], [3.45, 8.221, 9.089], [4.907, 9.695, 5.429], [9.857, 9.949, 10.536], [9.073, 8.654, 8.285], [1.206, 2.149, 17.777], [9.947, 6.988, 15.821], [4.033, 9.427, 13.331], [0.254, 4.823, 11.003], [5.578, 7.856, 11.834], [8.469, 4.432, 12.745], [6.356, 6.898, 10.782], [2.627, 1.122, 10.767], [0.02, 1.882, 14.735], [9.814, 4.797, 9.632], [6.342, 1.71, 7.676], [2.511, 9.424, 8.499], [1.383, 8.343, 5.99], [0.144, 9.783, 14.035], [2.467, 2.821, 7.437], [5.47, 8.047, 7.37], [5.261, 2.635, 6.86], [4.166, 1.337, 11.253], [9.355, 0.16, 6.626], [1.267, 4.969, 6.64], [10.402, 2.577, 6.551], [9.43, 6.233, 9.026], [3.481, 10.419, 5.841], [10.253, 1.352, 8.801], [7.872, 0.962, 10.162], [5.417, 6.558, 9.512], [2.72, 5.62, 6.32], [5.576, 9.226, 12.696], [8.446, 4.048, 10.112], [5.767, 1.728, 9.236], [1.935, 0.561, 12.198], [2.29, 3.998, 14.54], [7.583, 8.795, 6.041], [6.082, 9.27, 6.506], [6.37, 1.318, 10.73], [8.302, 5.251, 14.13], [9.192, 7.741, 9.68], [2.229, 6.995, 5.556], [9.902, 1.947, 11.478], [9.071, 9.065, 6.697], [2.196, 9.582, 5.271], [9.807, 0.071, 16.446], [1.453, 8.596, 7.596], [3.56, 4.339, 5.653], [7.702, 7.688, 10.35], [3.37, 10.364, 7.481], [9.73, 6.224, 14.306], [4.518, 7.212, 8.378], [3.714, 2.834, 6.34], [8.245, 0.575, 14.393], [7.091, 6.285, 14.176], [9.827, 0.424, 14.831], [7.497, 4.091, 11.438], [6.87, 1.966, 16.224], [9.472, 0.98, 10.247], [2.178, 10.403, 9.745], [3.457, 1.497, 5.41], [0.366, 9.773, 22.703], [3.87, 1.999, 22.911], [4.009, 8.273, 18.929], [6.744, 2.983, 18.882], [2.86, 5.64, 17.706], [7.369, 0.527, 24.291], [3.56, 3.521, 19.057], [7.365, 9.773, 22.704], [5.743, 8.488, 21.048], [0.32, 7.222, 19.339], [8.872, 2.979, 20.873], [5.617, 6.934, 24.722], [7.298, 4.412, 20.389], [3.868, 0.525, 24.29], [8.396, 9.634, 17.459], [7.373, 9.678, 20.561], [0.465, 9.336, 20.364], [2.117, 8.364, 23.187], [9.118, 3.117, 23.207], [9.116, 4.491, 24.676], [2.118, 1.677, 24.727], [2.29, 8.772, 14.749], [5.618, 8.364, 23.187], [0.712, 5.265, 20.826], [2.406, 0.553, 17.639], [4.977, 2.036, 19.304], [7.364, 3.776, 17.029], [3.805, 4.743, 20.672], [4.019, 9.525, 20.496], [7.366, 5.783, 24.301], [3.867, 5.784, 24.301], [5.473, 3.262, 21.053], [9.116, 6.932, 24.722], [5.616, 9.738, 24.654], [4.259, 1.561, 17.35], [2.115, 4.491, 24.676], [5.618, 3.116, 23.208], [0.45, 0.788, 20.204], [9.183, 2.83, 17.518], [2.037, 3.668, 21.18], [0.367, 5.783, 24.3], [9.083, 5.593, 20.585], [3.865, 4.524, 22.722], [0.368, 0.527, 24.29], [8.369, 4.258, 15.374], [3.354, 0.642, 19.514], [3.327, 2.692, 14.568], [0.366, 4.525, 22.72], [5.617, 4.492, 24.675], [7.368, 4.525, 22.721], [9.143, 8.784, 21.078], [0.368, 2.002, 22.911], [9.12, 9.736, 24.655], [2.116, 6.933, 24.72], [5.612, 5.679, 20.125], [3.867, 7.247, 22.905], [0.366, 7.246, 22.903], [9.118, 8.362, 23.187], [7.706, 5.3, 18.464], [0.429, 4.267, 19.077], [2.119, 3.116, 23.207], [9.118, 1.676, 24.729], [7.367, 7.246, 22.904], [7.369, 2.001, 22.913], [5.775, 0.411, 20.233], [1.373, 9.481, 18.424], [9.813, 2.108, 19.371], [5.62, 1.676, 24.729], [2.118, 9.738, 24.655], [8.531, 0.357, 19.116], [2.442, 0.01, 15.726], [3.862, 9.772, 22.702], [3.357, 7.858, 16.074], [3.131, 5.349, 14.479], [2.007, 4.009, 18.014], [1.648, 7.816, 13.011], [2.014, 2.57, 10.494], [4.855, 2.427, 15.831], [1.441, 3.961, 15.986], [8.632, 7.982, 16.063], [0.575, 9.388, 12.003], [4.237, 5.922, 16.084], [6.876, 7.762, 15.242], [9.951, 5.899, 16.984], [1.289, 4.05, 13.233], [5.396, 4.125, 16.345], [6.624, 2.732, 11.596], [0.753, 3.108, 11.672], [0.817, 7.806, 15.894], [6.504, 9.098, 14.042], [2.201, 8.773, 21.094], [7.483, 8.448, 18.895], [5.435, 1.119, 14.542], [0.562, 6.202, 12.475], [0.018, 2.778, 16.277], [6.813, 9.974, 16.409], [9.459, 6.008, 18.75], [5.956, 6.981, 16.66], [5.817, 7.202, 18.744], [3.732, 1.02, 13.297], [2.084, 7.541, 17.965], [2.451, 6.154, 20.584]]}, "structure_after_r2SCAN": {"cell_angstrom": [10.5, 10.5, 30.0], "elements": "Si O O O O Si O Si O O O O O O O O Si O O O O Si Si O Si Si Si Si O O O O O O O O O Si O O O Si Si O O O Si O Si Si Si Si O O Si O O O O O O O Si Si O O Si Si O Si O O O O O O O Hf O O O O O O Hf Hf Hf Hf Hf Hf Hf O O Hf Hf Hf Hf Hf Hf Hf Hf Hf Hf O O O O O Hf O O O Hf O O Hf O O O O O O O O O O O O O Hf O O Hf O O O O O Hf O O O O O O O Ga O O Ga O O In In Ga O O O O Ga O O O O O In Ga O Ga O In In In O", "tags": "000001100110010111111111100010001000000110111110011101001001010011111110221112121112121112222121111112212212211121221112221222122211222211122112111111111111111111111111111111", "positions_angstrom": [[9.438, 1.567, 7.407], [3.667, 6.087, 7.566], [10.252, 8.343, 5.786], [7.912, 2.169, 7.559], [0.241, 3.894, 8.688], [7.249, 0.945, 14.901], [10.502, 7.695, 10.735], [0.986, 3.529, 7.314], [6.335, 0.138, 7.321], [6.625, 5.419, 11.393], [6.256, 10.432, 11.592], [3.45, 8.221, 9.089], [4.907, 9.695, 5.429], [9.777, 10.028, 10.637], [9.073, 8.654, 8.285], [1.688, 2.263, 17.338], [10.206, 7.151, 15.489], [4.24, 9.473, 13.19], [0.248, 4.854, 10.938], [5.594, 7.819, 11.735], [8.606, 4.387, 12.571], [6.417, 6.872, 10.728], [2.841, 1.205, 10.716], [0.411, 2.01, 14.327], [9.788, 4.791, 9.592], [6.342, 1.71, 7.676], [2.511, 9.424, 8.499], [1.383, 8.343, 5.99], [0.484, 9.842, 13.786], [2.467, 2.821, 7.437], [5.47, 8.047, 7.37], [5.261, 2.635, 6.86], [4.375, 1.377, 11.228], [9.355, 0.16, 6.626], [1.267, 4.969, 6.64], [10.402, 2.577, 6.551], [9.43, 6.233, 9.026], [3.481, 10.419, 5.841], [10.253, 1.352, 8.801], [7.888, 1.134, 10.153], [5.478, 6.538, 9.457], [2.72, 5.62, 6.32], [5.736, 9.219, 12.53], [8.415, 4.037, 10.007], [5.754, 1.758, 9.201], [2.136, 0.71, 12.136], [2.668, 4.244, 14.222], [7.583, 8.795, 6.041], [6.082, 9.27, 6.506], [6.331, 1.363, 10.7], [8.745, 5.251, 13.897], [9.247, 7.74, 9.641], [2.229, 6.995, 5.556], [10.063, 2.032, 11.405], [9.071, 9.065, 6.697], [2.196, 9.582, 5.271], [10.227, 0.259, 16.107], [1.453, 8.596, 7.596], [3.56, 4.339, 5.653], [7.8, 7.652, 10.398], [3.37, 10.364, 7.481], [10.045, 6.354, 13.968], [4.518, 7.212, 8.378], [3.714, 2.834, 6.34], [8.607, 0.699, 14.059], [7.457, 6.1, 14.288], [10.204, 0.569, 14.482], [7.521, 4.079, 11.364], [7.297, 2.373, 15.704], [9.47, 1.051, 10.257], [2.249, 10.405, 9.786], [3.457, 1.497, 5.41], [0.836, 9.896, 22.245], [4.34, 2.123, 22.453], [4.467, 8.368, 18.565], [7.225, 3.164, 18.429], [3.241, 5.732, 17.334], [7.839, 0.65, 23.834], [4.038, 3.627, 18.625], [7.835, 9.896, 22.246], [6.256, 8.599, 20.559], [0.679, 7.473, 18.941], [9.387, 3.179, 20.452], [6.087, 7.057, 24.264], [7.714, 4.535, 20.006], [4.338, 0.649, 23.832], [8.802, 9.852, 17.043], [7.884, 9.805, 20.138], [0.939, 9.517, 19.926], [2.587, 8.488, 22.729], [9.588, 3.241, 22.749], [9.586, 4.615, 24.218], [2.589, 1.8, 24.269], [2.549, 8.858, 14.425], [6.088, 8.487, 22.729], [1.062, 5.398, 20.337], [2.883, 0.724, 17.19], [5.457, 2.16, 18.85], [7.825, 4.108, 16.708], [4.182, 4.864, 20.224], [4.495, 9.679, 20.05], [7.837, 5.907, 23.844], [4.337, 5.907, 23.843], [5.94, 3.342, 20.608], [9.587, 7.056, 24.264], [6.086, 9.861, 24.196], [4.741, 1.736, 16.905], [2.585, 4.615, 24.218], [6.088, 3.239, 22.75], [0.942, 0.954, 19.766], [9.567, 2.965, 17.16], [2.481, 3.792, 20.75], [0.837, 5.906, 23.842], [9.461, 5.812, 20.137], [4.335, 4.647, 22.264], [0.838, 0.65, 23.832], [9.159, 4.221, 15.077], [3.852, 0.784, 19.064], [3.724, 2.966, 14.326], [0.836, 4.648, 22.262], [6.087, 4.615, 24.218], [7.838, 4.649, 22.263], [9.621, 8.91, 20.663], [0.838, 2.125, 22.454], [9.59, 9.86, 24.197], [2.586, 7.056, 24.262], [6.014, 5.819, 19.942], [4.338, 7.371, 22.447], [0.836, 7.37, 22.446], [9.588, 8.486, 22.729], [7.876, 5.611, 18.169], [0.918, 4.26, 18.687], [2.589, 3.239, 22.749], [9.588, 1.799, 24.271], [7.837, 7.37, 22.446], [7.839, 2.125, 22.455], [6.269, 0.516, 19.778], [1.883, 9.648, 17.994], [10.378, 2.336, 18.931], [6.09, 1.8, 24.271], [2.588, 9.862, 24.197], [8.99, 0.444, 18.753], [2.853, 0.218, 15.231], [4.333, 9.895, 22.244], [3.643, 8.036, 15.801], [3.496, 5.598, 14.15], [2.435, 4.067, 17.573], [1.986, 7.948, 12.655], [2.222, 2.629, 10.352], [5.32, 2.732, 15.445], [1.728, 4.203, 15.606], [8.977, 8.262, 15.588], [0.832, 9.515, 11.708], [4.619, 6.147, 15.764], [7.235, 7.807, 14.959], [9.932, 6.176, 16.735], [1.668, 4.234, 12.921], [5.834, 4.404, 16.051], [6.618, 2.766, 11.594], [0.936, 3.167, 11.509], [1.134, 7.832, 15.595], [6.772, 9.043, 13.766], [2.671, 8.928, 20.64], [8.179, 8.371, 18.478], [5.795, 1.267, 14.218], [0.944, 6.322, 12.146], [0.168, 3.164, 15.684], [7.191, 10.363, 16.149], [9.495, 6.708, 18.483], [6.265, 7.276, 16.412], [6.274, 7.276, 18.498], [3.852, 1.051, 13.364], [2.513, 7.648, 17.677], [2.81, 6.27, 20.06]]}, "run_times": ["melt and quench of 2 cells with the learned potential PET-MAD, 64 runs (174 atoms): 2,272 to 5,808 s each on 4 vCPUs (AMD EPYC, Intel Xeon).", "r²SCAN relaxation, 127 runs (174 atoms): 98 to 1,355 s each on 16 vCPUs (AMD EPYC, Intel Xeon).", "HSE06 single point, 4 runs (174 atoms): 565 to 763 s each on 16 vCPUs (AMD EPYC)."]}